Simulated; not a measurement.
{"formula": "La2YScS6", "space_group": "P2_1/c", "property": "large polarons", "method": {"name": "r²SCAN, by Fröhlich's model and Feynman's solution of it, from the band masses, the Born charges and the vibrations at Γ", "program": "dft", "known_error": "In our tests on six simple semiconductors and halides, the electrons' coupling lay within 20% of the value that follows from measurements in five (listed by Devreese, arXiv:cond-mat/0004497) and was half of it in CuCl (whose measured phonon we took from memory), and holes, edges of d or f bands and compounds of Pb, Bi or Po weren't tested."}, "notes": ["Masses are in electron masses, at the polar phonons' energy from each band edge, and α is the Fröhlich coupling. The model leaves out short-range forces, which can trap a carrier whatever its α.", "The remaining notes are on the crystal's structure and ground state.", "The gap in r²SCAN is typically 20 to 30% too narrow, by our tests."], "values": {"electron_frohlich_coupling": 2.24, "electron_polaron_binding_meV": 85, "electron_polaron_mass_m_e": 1.9, "hole_frohlich_coupling": 1.63, "hole_polaron_binding_meV": 62, "hole_polaron_mass_m_e": 0.84, "mean_longitudinal_polar_phonon_meV": 37}, "structure": {"cell": {"a": 6.696, "b": 7.32, "c": 11.844, "beta": 123.84}, "sites": [["La", "4e", 0.2849, 0.0918, 0.7512], ["Y", "2a", 0, 0, 0], ["Sc", "2d", 0.5, 0, 0.5], ["S", "4e", 0.1272, 0.0435, 0.2576], ["S", "4e", 0.2519, 0.6831, 0.0639], ["S", "4e", 0.3914, 0.1943, 0.0655]], "relaxed_in": "r²SCAN", "starting_structure": "a calculated one from the Alexandria database"}, "ground_state": {"method": "r²SCAN", "program": "dft", "energy_above_hull_meV_per_atom": 12, "magnetic_order": "none"}, "notes_on_the_results": {"notes": ["ε∞ is 6.61 and ε₀ is 20.5, and 1/ε∞ − 1/ε₀, as a mean over directions, is 0.102. The longitudinal polar modes that screen most lie between 21 and 46 meV.", "Electrons, at Γ: the conductivity mass is 1.1, and α uses ⟨√m⟩² = 1.3. Summed over the polar modes, α is 2.24, and with a mean phonon of 37 meV the length √(ħ/2mω) is 9.1 Å. The polaron is bound by 85.4 meV, and its mass is 1.9. With the band's anisotropy, the coupling is taken to add to the polaron's mass as α = 2.52 would in a round band. By direction and band, the masses run from about 0.64 to 2.7 or more, so one mass stands for them only roughly.", "Holes, at Γ: the conductivity mass is 0.56, and α uses ⟨√m⟩² = 0.68. Summed over the polar modes, α is 1.63, and with a mean phonon of 37 meV the length √(ħ/2mω) is 12.2 Å. The polaron is bound by 62.5 meV, and its mass is 0.84. With the band's anisotropy, the coupling is taken to add to the polaron's mass as α = 2.12 would in a round band. By direction and band, the masses run from about 0.25 to 1.4 or more, so one mass stands for them only roughly."]}, "run_times": {"this_property": ["r²SCAN DFPT Γ-point phonons, permittivity and Born charges with their ground state (20 atoms, 36 k-points, further k-points of its own for the field's response): 53 s on 16 vCPUs (AMD EPYC).", "r²SCAN single point with band energies, 3 runs (20 atoms, 24 k-points): from 6 s (bands at 34 k-points) to 18 s (bands at 27 k-points) on 16 vCPUs, summing to 37 s.", "r²SCAN single point with band energies (20 atoms, 24 k-points, bands at 6 k-points): 50 s on 4 vCPUs (Intel Xeon).", "Together these used 27 vCPU-minutes."]}}